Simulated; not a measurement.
{"formula": "HfZnGe", "space_group": "P4/nmm", "property": "electric field gradients and quadrupole couplings", "method": {"name": "r²SCAN", "program": "dft", "known_error": "In our tests on 74 crystals, 83 quadrupole couplings of various elements lay typically 10% from the measured ones, and within 25% four times in five, though small ones can be far off."}, "notes": ["The gradients are for atoms at rest. Vzz is the tensor's principal value of largest size. A coupling is the size of eQVzz/h, for the isotope's tabulated quadrupole moment Q (Stone, IAEA, INDC(NDS)-0833, 2021).", "Spin–orbit coupling is left out, which can move the gradients at and beside Hf. In our tests it moved some heavy elements' by next to nothing, and Bi's in Bi₂Se₃ by over half."], "caution": "Some of these results are doubtful; see the notes after them.", "values": {"sites": {"Hf": {"Vzz_1e21_V_per_m2": 1.96, "asymmetry": 0.0, "isotope": "177Hf", "quadrupole_coupling_size_MHz": 159, "highest_NQR_line_MHz": 34.1}, "Zn": {"Vzz_1e21_V_per_m2": -1.67, "asymmetry": 0.0, "Vzz_axis": "along c", "isotope": "67Zn", "quadrupole_coupling_size_MHz": 4.93, "highest_NQR_line_MHz": 1.48}, "Ge": {"Vzz_1e21_V_per_m2": 8.57, "asymmetry": 0.0, "isotope": "73Ge", "quadrupole_coupling_size_MHz": 40.6, "highest_NQR_line_MHz": 6.77}}}, "structure": {"origin_choice": 2, "cell": {"a": 3.782, "c": 7.046}, "sites": [["Hf", "2c", 0.25, 0.25, 0.3511], ["Zn", "2a", 0.75, 0.25, 0], ["Ge", "2c", 0.25, 0.25, 0.7355]], "relaxed_in": "r²SCAN", "starting_structure": "a calculated one from the Alexandria database"}, "ground_state": {"method": "r²SCAN", "program": "dft", "energy_above_hull_meV_per_atom": 53, "magnetic_order": "none"}, "notes_on_the_results": {"notes": ["At Hf and Ge, a coarser mesh of k-points may change the gradient by up to a quarter, or by 0.04 × 10²¹ V/m² where it is small.", "The remaining notes are on the crystal's structure and ground state.", "The crystal's relaxation began in space group P2_1/m with 6 atoms in the primitive cell, and ended within 0.03 Å of the higher symmetry of space group P4/nmm.", "Another structure of this formula, one built by analogy with a form of HfCuGe, in space group I4/mmm, lies 53 meV per atom below the crystal."]}, "run_times": {"this_property": ["r²SCAN single point with electric field gradients (6 atoms, 3,872 k-points): 22 s on 16 vCPUs (Intel Xeon).", "r²SCAN single point with electric field gradients (6 atoms, 1,728 k-points): 44 s on 4 vCPUs (Intel Xeon).", "Together these used 8.8 vCPU-minutes."]}}